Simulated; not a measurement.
{"material": "amorphous Si₅₂Al₃₅Y₁₃ oxynitride with 15% N", "nominal_atomic_percent": {"Al": 13.27, "N": 9.31, "O": 52.77, "Si": 19.72, "Y": 4.93}, "how_its_cells_were_made": "The learned potential PET-MAD-S 1.6 cooled 6 melts of about 102 atoms (starting temperature 3800 to 4300 K) at 83 to 94 K/ps, with its pressure corrected to DFT's, to 45% of their starting temperature, and then to 300 K in a few ps. VASP, in r²SCAN+rVV10 without spin, then relaxed each glass's atoms and volume at 0 K. Springs kept the hot anions from pairing. So fast a quench leaves more disorder than a real glass has, and the composition may really crystallise or unmix.", "cell": "Number 1 of 6. One cell's values scatter about the glass's.", "atoms_in_the_cell": {"Al": 14, "N": 9, "O": 53, "Si": 19, "Y": 5}, "structure": {"method": "A learned potential's quench, last relaxed in r²SCAN+rVV10 by our DFT code.", "cubic_cell_side_angstrom": 10.642, "positions_angstrom": {"Al": [[4.92, 9.52, 5.62], [8.9, 6.07, 8.13], [1.91, 5.85, 4.13], [9.46, 5.86, 5.4], [7.34, 8.57, 4.38], [7.01, 0.57, 6.55], [6.69, 5.27, 9.93], [7.82, 0.0, 0.52], [2.73, 5.54, 1.52], [10.03, 0.95, 2.54], [8.78, 5.36, 0.87], [5.91, 6.73, 6.61], [0.08, 8.25, 7.39], [0.91, 0.71, 8.17]], "N": [[1.56, 8.4, 0.5], [2.23, 5.84, 10.44], [10.12, 1.81, 7.82], [7.32, 10.28, 4.86], [3.64, 0.94, 1.49], [8.11, 10.35, 7.78], [1.71, 7.55, 8.19], [1.78, 3.09, 0.53], [4.67, 1.6, 9.54]], "O": [[10.0, 4.19, 1.01], [6.58, 8.38, 2.8], [4.42, 6.86, 7.65], [3.33, 3.86, 8.94], [4.7, 6.83, 3.66], [9.12, 4.29, 7.74], [9.19, 6.69, 1.86], [3.74, 8.39, 9.6], [4.51, 9.67, 3.85], [6.06, 8.12, 5.6], [6.01, 4.02, 8.97], [9.03, 7.89, 8.3], [6.25, 8.5, 8.5], [7.25, 6.05, 7.43], [9.12, 10.41, 1.64], [7.39, 2.01, 7.8], [0.06, 6.14, 4.12], [10.25, 8.64, 3.24], [8.4, 5.74, 9.83], [8.4, 1.66, 3.16], [2.32, 1.06, 7.21], [8.52, 7.19, 4.46], [0.68, 3.5, 6.19], [7.25, 2.05, 5.35], [5.84, 4.32, 3.39], [1.87, 0.67, 9.79], [8.17, 9.16, 10.27], [0.83, 0.69, 1.42], [2.41, 6.66, 5.65], [1.93, 9.38, 3.28], [0.8, 4.13, 8.81], [3.22, 1.35, 4.27], [7.02, 4.88, 1.05], [5.57, 6.54, 10.12], [3.97, 8.49, 1.72], [2.28, 6.89, 2.67], [8.65, 4.38, 5.14], [0.23, 9.77, 8.42], [4.34, 4.98, 1.48], [3.51, 8.93, 6.54], [6.14, 0.2, 0.72], [0.52, 8.92, 5.75], [5.68, 1.23, 3.29], [1.57, 4.67, 2.58], [5.29, 0.16, 6.72], [5.7, 2.75, 1.12], [8.73, 1.12, 10.08], [3.32, 4.66, 4.38], [5.53, 5.34, 5.65], [0.1, 2.62, 2.92], [10.13, 6.5, 6.83], [10.62, 0.38, 4.17], [4.75, 2.93, 7.04]], "Si": [[5.69, 4.2, 1.78], [5.0, 8.27, 2.93], [5.04, 7.58, 9.09], [0.57, 9.51, 4.26], [2.85, 7.48, 6.94], [2.11, 1.37, 0.65], [7.14, 1.06, 3.99], [2.33, 8.41, 2.0], [9.7, 7.16, 3.26], [5.07, 1.38, 0.51], [4.72, 3.05, 8.67], [10.52, 3.47, 7.67], [0.63, 3.62, 1.77], [2.2, 7.47, 9.84], [2.04, 4.24, 9.83], [4.14, 0.68, 3.17], [7.88, 8.99, 8.7], [4.81, 5.3, 4.21], [8.63, 1.19, 8.47]], "Y": [[6.98, 3.84, 6.7], [2.9, 2.71, 5.87], [10.53, 9.79, 0.02], [3.78, 10.56, 8.35], [9.65, 2.49, 4.92]]}}, "density": {"method": "The volume that VASP's r²SCAN+rVV10 gave after the learned potential's quench.", "known_error": "It was 4% from the measured density (root mean square) in 45 oxide glasses and dense films.", "g_per_cm3": 3.21}, "thermal_conductivity": {"method": "Calculated by the harmonic theory of Allen and Feldman, in r²SCAN+rVV10 without spin, by our plane-wave PAW DFT code. That relaxed the cell's atoms again at its volume, to 0.003 eV/Å, and found its force constants by perturbation theory, at 500 eV and Γ. They were interpolated to 4×4×4 wavevectors, with the long-ranged forces of the Born charges. A mode's diffusivity sums its couplings to the others by the heat flux, and we gave that sum's delta function a Gaussian's standard deviation of 1.5 meV, which is four spacings of the lower half of the modes. The modes have Bose–Einstein statistics, and the structure is frozen at every temperature. Anharmonicity, the long free paths of sound waves, any electrons' heat and a film's interfaces are left out.", "known_error": "It usually reads low, and it failed its check on films. For about 55 bulk oxide glasses at room temperature, it gave a median 0.8 of the measured value, and 0.65 to 1.1 for eight in ten. About a quarter of those were measured as diffusivities, which we multiplied by our own heat capacities. For 19 oxide and nitride films the median was 0.8 too, but that range was 0.5 to 1.6, and it predicted the changes between one laboratory's films no better than assuming none. In–Zn and In–Ga–Zn oxides read 0.45 to 0.75, and no oxide of Hf or Zr could be checked. Other temperatures are nearly unchecked, and the cold values can be much lower still, as Si₃N₄'s was at 100 K.", "at_300_k_w_per_m_k": 1.01, "along_x_y_and_z_at_300_k_w_per_m_k": [1.04, 0.94, 1.04], "by_temperature_w_per_m_k": {"100 K": 0.435, "150 K": 0.648, "200 K": 0.806, "250 K": 0.922, "300 K": 1.01, "400 K": 1.12, "500 K": 1.19, "600 K": 1.24}}, "dielectric_response": {"method": "Perturbation theory in r²SCAN+rVV10 by our DFT code, on a shifted 2×2×2 mesh, with the ions' part from the harmonic modes at Γ. One soft mode can dominate that part in a cell.", "known_error": "These weren't themselves checked against measurements. In 356 oxide cells both constants were a median 2% above those of a method in VASP, whose static constant erred by about 25% against measured oxides. That one was 1.6 to 1.8 times too high for five of nine films with much La or Zr, and only 0.4 to 0.6 of the four highest measured constants, those of Nb₂O₅, SrTa₂O₆, LaLuO₃ and a bismuth borate.", "electronic_dielectric_constant": 2.95, "static_dielectric_constant": 8.25, "mean_born_charges_e": {"Al": 2.79, "N": -2.2, "O": -1.87, "Si": 3.23, "Y": 3.64}}, "run_times": ["r²SCAN+rVV10 relaxation, perturbation theory with a field and Allen–Feldman sums in our DFT code (100 atoms): 493 s on 16 vCPUs (AMD EPYC)."]}